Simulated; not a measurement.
{"formula": "Ti4Cr2C3As3", "space_group": "C2/c", "property": "magnetic ground state among collinear orders", "method": {"name": "r²SCAN", "program": "dft", "known_error": "On metals of V to Ni other than oxides and halides in our tests, it told rightly whether a magnet has a net moment or is an antiferromagnet in 82 of 96, made strong magnets' net moments 14% too large on average, and gave moments to 13 of 22 that have no magnetic order. Its competing phases and elements may have used any of our builds. Put on one zero, their energies agreed within 0.13 meV per atom in nine of ten, but about one magnetic run in fifty ended in another state."}, "notes": ["The moments are spins alone, and a site's is that within a sphere whose radius is about 0.4 of its atom's shortest bond.", "A label such as Ti1 counts that element's sites, in the structure's order.", "r²SCAN puts the magnetic metals Cr, Fe and Co too low in energy beside many of their compounds, so one that has been made can seem unstable, most of all where that element is among its competing phases.", "Plain r²SCAN's moments in the antiferromagnetic metals that we tested were about right where the measured ones are large, but 1 to 2 μB too high where those are about 2 μB or less. Plain r²SCAN also gives moments, small or large, to many metals that have no magnetic order."], "caution": "Some of these results are doubtful; see the notes after them.", "structure": {"cell": {"a": 9.547, "b": 5.508, "c": 12.037, "beta": 105.28}, "sites": [["Ti", "8f", 0.1159, 0.0822, 0.0977], ["Ti", "8f", 0.2169, 0.0837, 0.4023], ["Cr", "8f", 0.0548, 0.4161, 0.9122], ["C", "4c", 0.25, 0.25, 0], ["C", "8f", 0.0837, 0.2487, 0.5], ["As", "4e", 0, 0.9005, 0.25], ["As", "8f", 0.1588, 0.4243, 0.2497]], "relaxed_in": "r²SCAN", "starting_structure": "a calculated one from the Open Quantum Materials Database"}, "values": {"magnetic_order": "antiferromagnetic", "kind_of_order_is_decided_in_this_method": true, "net_moment_μB_per_formula_unit": 0.0, "site_moments_μB": {"Ti1": [0.05, -0.05], "Ti2": [0.05, -0.05], "Cr": [1.86, -1.86], "As1": [0.05, -0.05], "As2": [0.06, -0.06]}, "list_of_orders": [{"order": "the ground state's order (spins opposed in all of the Cr–Cr pairs at 2.70 Å, none at 3.75 Å and all at 4.28 Å)", "energy_meV_per_magnetic_atom": -98}, {"order": "spins opposed in all of the Cr–Cr pairs at 2.70 Å, all at 3.75 Å and all at 4.28 Å", "energy_meV_per_magnetic_atom": -58}, {"order": "spins opposed in all of the Cr–Cr pairs at 2.70 Å, none at 3.75 Å and none at 4.28 Å", "energy_meV_per_magnetic_atom": -48}, {"order": "spins opposed in none of the Cr–Cr pairs at 2.70 Å, none at 3.75 Å and all at 4.28 Å", "energy_meV_per_magnetic_atom": -48}, {"order": "parallel spins", "energy_meV_per_magnetic_atom": 0}]}, "ground_state": {"method": "r²SCAN", "program": "dft", "energy_above_hull_meV_per_atom": 92}, "notes_on_the_results": {"notes": ["By their coarse meshes of k-points, the list's energies can be several meV off.", "Spins are opposed in all of the Cr–Cr pairs at 2.75 Å and in none at 3.77 Å. The spins form (001) layers 2.0 to 3.8 Å apart, two up and two down.", "This is the lowest state found from 17 collinear starts. The list's distances and energies, per Cr, are from rougher runs with fewer k-points, on the structure relaxed from parallel spins. With the two compared states relaxed and with the full k-points, this state lies 119 meV per Cr below parallel spins. The list leaves out further states, from −40 up."]}}